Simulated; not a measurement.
{"formula": "Sc3Mg3PdPt2", "space_group": "P-62m", "property": "electric field gradients and quadrupole couplings", "method": {"name": "r²SCAN", "program": "our DFT code", "known_error": "These runs use's own PAW data, which differ from the ground state's."}, "notes": ["The gradients are for atoms at rest. Vzz is the tensor's principal value of largest size. A coupling is the size of eQVzz/h, for the isotope's tabulated quadrupole moment Q (Stone, IAEA, INDC(NDS)-0833, 2021).", "Spin–orbit coupling is left out, which can move the gradients at and beside Pt. In our tests it moved some heavy elements' by next to nothing, and Bi's in Bi₂Se₃ by over half.", "We haven't compared a gradient at Pt with measurement, so the known error doesn't cover it."], "caution": "Some of these results are doubtful; see the notes after them.", "values": {"sites": {"Sc": {"Vzz_1e21_V_per_m2": 2.11, "asymmetry": 0.28, "isotope": "45Sc", "quadrupole_coupling_size_MHz": 11.3, "highest_NQR_line_MHz": 2.39}, "Mg": {"Vzz_1e21_V_per_m2": -0.43, "asymmetry": 0.24, "isotope": "25Mg", "quadrupole_coupling_size_MHz": 2.07, "highest_NQR_line_MHz": 0.614}, "Pd": {"Vzz_1e21_V_per_m2": 4.44, "asymmetry": 0.0, "isotope": "105Pd", "quadrupole_coupling_size_MHz": 70.8, "highest_NQR_line_MHz": 21.2}, "Pt": {"Vzz_1e21_V_per_m2": 12.0, "asymmetry": 0.0, "Vzz_axis": "along c"}}}, "structure": {"cell": {"a": 7.185, "c": 3.806}, "sites": [["Sc", "3f", 0.4131, 0, 0], ["Mg", "3g", 0.747, 0, 0.5], ["Pd", "1a", 0, 0, 0], ["Pt", "2d", "1/3", "2/3", 0.5]], "relaxed_in": "r²SCAN", "starting_structure": "a calculated one from the Open Quantum Materials Database"}, "ground_state": {"method": "r²SCAN", "program": "our DFT code", "energy_above_hull_meV_per_atom": 14, "magnetic_order": "none"}, "notes_on_the_results": {"notes": ["By Löwdin's projections in our DFT code, Pt's d orbitals hold 9.20 electrons, and dxy + dx²−y² − (dxz + dyz)/2 − dz² is +0.03, with z along the axis of Vzz. These counts move charge from anions to cations, so they compare only between sites with like neighbours, and to about 0.03 electron. A positive imbalance makes Vzz more positive, but uneven p orbitals, which aren't counted, often outweigh it.", "The gradient at Pd and Pt is what is left of large parts that cancel. In our repeats of gradients over 0.3 × 10²¹ V/m² that passed our other checks, our DFT code's and VASP's sizes differed by over a quarter at 3 of 36 sites of Pd.", "At Sc, Mg and Pd, a coarser mesh of k-points may change the gradient by up to a quarter, or by 0.04 × 10²¹ V/m² where it is small."]}, "run_times": {"this_property": ["Our DFT code, r²SCAN single point with electric field gradients (9 atoms, 3,168 k-points): 3.0 min on 4 vCPUs (Intel Xeon).", "Our DFT code, r²SCAN single point with electric field gradients on a coarser k-mesh as a check (9 atoms, 1,377 k-points): 45 s on 4 vCPUs (Intel Xeon).", "Our DFT code, r²SCAN single point (9 atoms, 637 k-points): 26 s on 4 vCPUs (AMD EPYC).", "Together these used 17 vCPU-minutes."]}}